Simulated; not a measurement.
{"formula": "In", "space_group": "I4/mmm", "property": "the elastic constants, and the bulk, shear and Young's moduli, in HSE06", "method": {"name": "small strains in HSE06, starting from the crystal as relaxed in HSE06", "program": "dft", "run_in": "HSE06", "as_run": ["The DFT code strained the relaxed crystal in HSE06. Its stresses are corrected for a coarse k-mesh by runs of r²SCAN. r²SCAN has next to no gap there, so that correction is rough."], "by_quantity": ["elastic constant C₁₁, elastic constant C₁₂, elastic constant C₁₃, elastic constant C₃₃, elastic constant C₄₄, elastic constant C₆₆: HSE06; from a calculation that gave no moduli"], "in_general": "The crystal is relaxed in HSE06, with D3 dispersion if its ground state is in HSE06+D3 or has layers, chains or molecules, and strained slightly along each independent direction, in its magnetic order. Each cell's atoms are relaxed on a coarse k-mesh, and r²SCAN's change of stress on a fine one corrects for that, except in magnetic, correlated or nearly gapless insulators. The moduli are Hill's means at 0 K. The DFT code relaxes the crystal and each strained cell's atoms, and gives the stresses. Our own scripts combine them and fit the constants."}, "caution": "Some of these results are doubtful; see the notes after them.", "structure": {"cell": {"a": 3.313, "c": 4.852}, "sites": [["In", "2a", 0, 0, 0]], "relaxed_in": "HSE06", "starting_structure": "a measured one from the Crystallography Open Database"}, "values": {"bulk_modulus_in_HSE06_in_GPa": null, "shear_modulus_in_HSE06_in_GPa": null, "Young's_modulus_in_HSE06_in_GPa": null}, "notes_on_the_results": {"notes": ["The DFT code strained the relaxed crystal in HSE06. Its stresses are corrected for a coarse k-mesh by runs of r²SCAN. r²SCAN has next to no gap there, so that correction is rough.", "Elastic constants in GPa (atoms relaxed under strains of about 2%, x along a and y in the plane of a and b): C₁₁ = 48.3, C₁₂ = 31.4, C₁₃ = 41.0, C₃₃ = 40.4, C₄₄ = 5.9, C₆₆ = 2.9.", "No moduli are given, since by these constants a strain in the proportions ε₁ = ε₂ = −0.5, ε₃ = 1 lowers the energy. That strain keeps the symmetry, and the relaxation was free to follow it, so the energy is nearly flat along it, or this cell lies between two wells. It doesn't show that the structure type is unstable.", "With 2,744 k-points on the coarse mesh in place of 1,728, it isn't clearly stable either."], "on_the_method": {"caveats": ["No moduli are given, since by these constants a strain in the proportions ε₁ = ε₂ = −0.5, ε₃ = 1 lowers the energy. That strain keeps the symmetry, and the relaxation was free to follow it, so the energy is nearly flat along it, or this cell lies between two wells. It doesn't show that the structure type is unstable.", "With 2,744 k-points on the coarse mesh in place of 1,728, it isn't clearly stable either."]}}, "run_times": {"this_calculation": ["r²SCAN relaxation in a fixed cell for the elastic constants, 2 runs (1 atom, 25×25×25 k-mesh, 1 step): 18 s each on 4 vCPUs (Intel Xeon).", "r²SCAN relaxation in a fixed cell for the elastic constants, 3 runs (1 atom, 25×25×25 k-mesh, 1 step): 8 to 31 s each on 16 vCPUs (Intel Xeon), summing to 66 s.", "HSE06 relaxation in a fixed cell for the elastic constants, 4 runs (1 atom, 12×12×12 k-mesh, 1 step): 20 to 35 s each on 16 vCPUs, summing to 1.9 min.", "r²SCAN single point for the elastic constants, 12 runs (1 atom): from 2 s (12×12×12 k-mesh) to 43 s (25×25×25 k-mesh) on 4 vCPUs, summing to 2.0 min.", "HSE06 single point for the elastic constants, 4 runs (1 atom, 14×14×14 k-mesh): 43 s to 1.9 min each on 16 vCPUs, summing to 5.3 min.", "Together these used 2.4 vCPU-hours."]}}